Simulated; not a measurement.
{"formula": "CsMnO4", "space_group": "Pnma", "property": "phonon spectrum", "method": {"name": "harmonic phonons by finite displacements in r²SCAN", "program": "The DFT code for the forces and phonopy 4.13 for the interpolation, with our own scripts for the force constants and sums", "known_error": "In our tests of r²SCAN on insulators without moments, the highest optical frequency at Γ, without any longitudinal shift, was typically 1.3% from the measured one (91 crystals) and the entropy at 298 K 1.2% (62), with nine in ten within about 6 and 4%, but one soft polar mode was 30% too low."}, "notes": ["The force constants are from frozen waves at 8 distinct wavevectors, on a superlattice that is at least 11 Å across.", "The LO–TO splitting is from Born charges and ε∞ found by perturbation theory with r²SCAN.", "The optical frequencies at Γ are without the shift of the longitudinal modes.", "The sums over the modes are given whether or not the crystal survives to each temperature, and leave out anharmonicity and thermal expansion.", "An instability between the calculated wavevectors could be missed, as could a weak one to a uniform strain.", "The Debye temperature is that of a Debye spectrum with the same mean frequency, and can lie far from the usual one, which rests on the sound waves.", "The dispersion's lines are in the reciprocal axes of the conventional cell, and run from Γ up to the wave that doubles the primitive cell. A point with * is interpolated, which is least sure for the lowest branches, and can make a real mode imaginary. At ζ = 0 the longitudinal modes have their shift for that direction.", "Wavevectors q are in the reciprocal axes of the conventional cell.", "The remaining notes are on the crystal's structure and ground state.", "The gap in r²SCAN is typically 20 to 30% too narrow, by our tests."], "structure": {"cell": {"a": 10.042, "b": 5.742, "c": 7.973}, "sites": [["Cs", "4c", 0.1954, 0.25, 0.1483], ["Mn", "4c", 0.04, 0.25, 0.7103], ["O", "4c", 0.126, 0.25, 0.5424], ["O", "4c", 0.3846, 0.25, 0.8312], ["O", "8d", 0.0751, 0.0238, 0.8184]], "relaxed_in": "r²SCAN", "starting_structure": "a measured one from the Crystallography Open Database"}, "values": {"has_imaginary_modes": false, "highest_frequency_cm-1": 1021, "optical_frequencies_at_gamma_cm-1": [22, 39, 40, 42, 42, 44, 51, 52, 54, 60, 61, 65, 65, 68, 72, 74, 78, 80, 84, 85, 87, 102, 103, 107, 109, 109, 112, 116, 116, 116, 117, 117, 123, 372, 374, 375, 378, 379, 380, 380, 382, 419, 419, 420, 424, 426, 426, 427, 427, 432, 434, 434, 435, 936, 936, 936, 937, 965, 965, 973, 974, 975, 976, 979, 988, 992, 995, 1002, 1018], "highest_longitudinal_frequency_at_gamma_cm-1": 1021, "frequencies_at_zone_boundary_cm-1": {"q = (0, 0, 1/2)": [19, 19, 24, 24, 43, 43, 47, 47, 52, 52, 58, 58, 60, 60, 65, 65, 68, 68, 68, 68, 83, 83, 93, 93, 100, 100, 105, 105, 112, 112, 113, 113, 121, 121, 124, 124, 373, 373, 377, 377, 378, 378, 383, 383, 420, 420, 421, 421, 426, 426, 427, 427, 433, 433, 435, 435, 936, 936, 936, 936, 967, 967, 974, 974, 976, 976, 987, 987, 1003, 1003, 1012, 1012], "q = (1/2, 0, 0)": [23, 23, 25, 25, 40, 40, 44, 44, 46, 46, 52, 52, 56, 56, 66, 66, 70, 70, 75, 75, 82, 82, 87, 87, 104, 104, 108, 108, 110, 110, 116, 116, 120, 120, 127, 127, 375, 375, 375, 375, 380, 380, 381, 381, 419, 419, 423, 423, 425, 425, 427, 427, 433, 433, 435, 435, 936, 936, 936, 936, 965, 965, 975, 975, 980, 980, 981, 981, 997, 997, 1019, 1019], "q = (1/2, 0, 1/2)": [27, 27, 36, 36, 36, 36, 37, 37, 51, 51, 60, 60, 63, 63, 67, 67, 68, 68, 76, 76, 82, 82, 84, 84, 100, 100, 106, 106, 112, 112, 113, 113, 122, 122, 123, 123, 374, 374, 375, 375, 378, 378, 382, 382, 420, 420, 422, 422, 426, 426, 426, 426, 433, 433, 435, 435, 936, 936, 936, 936, 967, 967, 974, 974, 981, 981, 986, 986, 996, 996, 1016, 1016], "q = (0, 1/2, 0)": [31, 31, 32, 32, 37, 37, 42, 42, 52, 52, 56, 56, 60, 60, 62, 62, 70, 70, 72, 72, 78, 78, 85, 85, 106, 106, 109, 109, 118, 118, 121, 121, 124, 124, 124, 124, 372, 372, 374, 374, 380, 380, 384, 384, 418, 418, 422, 422, 425, 425, 425, 425, 433, 433, 434, 434, 936, 936, 936, 936, 973, 973, 982, 982, 986, 986, 987, 987, 998, 998, 999, 999], "q = (1/2, 1/2, 0)": [34, 34, 34, 34, 41, 41, 41, 41, 52, 52, 52, 52, 62, 62, 62, 62, 68, 68, 68, 68, 83, 83, 83, 83, 109, 109, 109, 109, 120, 120, 120, 120, 123, 123, 123, 123, 374, 374, 374, 374, 382, 382, 382, 382, 420, 420, 420, 420, 425, 425, 425, 425, 433, 433, 433, 433, 936, 936, 936, 936, 981, 981, 981, 981, 985, 985, 985, 985, 998, 998, 998, 998], "q = (0, 1/2, 1/2)": [36, 36, 38, 38, 40, 40, 46, 46, 50, 50, 51, 51, 63, 63, 63, 63, 70, 70, 72, 72, 81, 81, 82, 82, 107, 107, 112, 112, 116, 116, 119, 119, 123, 123, 124, 124, 372, 372, 374, 374, 380, 380, 385, 385, 418, 418, 423, 423, 425, 425, 425, 425, 432, 432, 435, 435, 936, 936, 936, 936, 972, 972, 974, 974, 984, 984, 992, 992, 994, 994, 1007, 1007], "q = (1/2, 1/2, 1/2)": [39, 39, 39, 39, 44, 44, 44, 44, 55, 55, 55, 55, 58, 58, 58, 58, 70, 70, 70, 70, 81, 81, 81, 81, 112, 112, 112, 112, 117, 117, 117, 117, 122, 122, 122, 122, 373, 373, 373, 373, 382, 382, 382, 382, 420, 420, 420, 420, 425, 425, 425, 425, 433, 433, 433, 433, 936, 936, 936, 936, 975, 975, 975, 975, 987, 987, 987, 987, 1001, 1001, 1001, 1001]}, "dispersion_cm-1": {"(ζ, 0, 0)": {"ζ = 0": [0, 0, 0, 22, 39, 40, 42, 42, 44, 52, 54, 57, 61, 65, 65, 67, 67, 72, 74, 78, 80, 84, 85, 87, 102, 103, 107, 109, 109, 112, 116, 116, 116, 117, 123, 132, 373, 374, 375, 378, 379, 380, 380, 382, 419, 419, 420, 424, 426, 426, 427, 427, 432, 434, 434, 435, 936, 936, 936, 937, 965, 965, 973, 974, 976, 979, 983, 988, 992, 1002, 1018, 1019], "ζ = 1/4*": [12, 13, 23, 27, 35, 40, 40, 42, 45, 52, 53, 56, 57, 64, 65, 68, 69, 70, 72, 79, 81, 83, 84, 88, 103, 105, 106, 109, 109, 111, 116, 116, 117, 121, 122, 131, 373, 374, 375, 377, 379, 380, 380, 381, 419, 419, 421, 424, 425, 427, 427, 427, 432, 434, 435, 435, 936, 936, 936, 937, 965, 965, 974, 975, 976, 979, 982, 986, 994, 1000, 1019, 1019], "ζ = 1/2": [23, 23, 25, 25, 40, 40, 44, 44, 46, 46, 52, 52, 56, 56, 66, 66, 70, 70, 75, 75, 82, 82, 87, 87, 104, 104, 108, 108, 110, 110, 116, 116, 120, 120, 127, 127, 375, 375, 375, 375, 380, 380, 381, 381, 419, 419, 423, 423, 425, 425, 427, 427, 433, 433, 435, 435, 936, 936, 936, 936, 965, 965, 975, 975, 980, 980, 981, 981, 997, 997, 1019, 1019]}, "(0, ζ, 0)": {"ζ = 0": [0, 0, 0, 22, 39, 40, 42, 42, 44, 51, 54, 60, 61, 65, 65, 67, 70, 72, 74, 78, 80, 84, 85, 87, 102, 103, 109, 109, 112, 116, 116, 116, 117, 117, 117, 124, 373, 374, 375, 378, 379, 380, 380, 382, 419, 419, 420, 424, 426, 426, 427, 427, 432, 434, 434, 435, 936, 936, 936, 937, 965, 973, 974, 975, 976, 979, 988, 992, 995, 1001, 1002, 1018], "ζ = 1/4*": [16, 23, 24, 36, 37, 40, 42, 42, 46, 52, 56, 56, 59, 63, 64, 66, 71, 73, 73, 74, 78, 79, 85, 86, 106, 109, 110, 112, 114, 114, 115, 119, 119, 120, 120, 126, 372, 374, 375, 377, 379, 380, 382, 383, 419, 419, 421, 423, 424, 426, 426, 427, 432, 434, 434, 434, 936, 936, 936, 936, 971, 973, 974, 979, 982, 983, 988, 990, 994, 997, 1001, 1011], "ζ = 1/2": [31, 31, 32, 32, 37, 37, 42, 42, 52, 52, 56, 56, 60, 60, 62, 62, 70, 70, 72, 72, 78, 78, 85, 85, 106, 106, 109, 109, 118, 118, 121, 121, 124, 124, 124, 124, 372, 372, 374, 374, 380, 380, 384, 384, 418, 418, 422, 422, 425, 425, 425, 425, 433, 433, 434, 434, 936, 936, 936, 936, 973, 973, 982, 982, 986, 986, 987, 987, 998, 998, 999, 999]}, "(0, 0, ζ)": {"ζ = 0": [0, 0, 0, 22, 39, 40, 42, 42, 44, 51, 52, 54, 60, 62, 65, 65, 67, 72, 75, 78, 80, 84, 85, 102, 103, 107, 109, 109, 109, 112, 116, 116, 116, 117, 119, 123, 373, 374, 375, 378, 379, 380, 380, 382, 419, 419, 421, 424, 426, 426, 427, 427, 432, 434, 434, 435, 936, 936, 936, 937, 965, 965, 973, 974, 975, 976, 988, 992, 995, 1002, 1009, 1021], "ζ = 1/4*": [9, 14, 23, 30, 30, 43, 43, 46, 46, 53, 55, 56, 57, 62, 64, 67, 69, 69, 71, 75, 83, 83, 84, 101, 102, 104, 105, 107, 110, 112, 114, 114, 119, 120, 121, 124, 373, 374, 376, 378, 379, 379, 382, 382, 419, 419, 421, 423, 426, 427, 427, 427, 432, 434, 435, 435, 936, 936, 936, 937, 966, 966, 974, 974, 975, 976, 986, 990, 998, 1004, 1007, 1019], "ζ = 1/2": [19, 19, 24, 24, 43, 43, 47, 47, 52, 52, 58, 58, 60, 60, 65, 65, 68, 68, 68, 68, 83, 83, 93, 93, 100, 100, 105, 105, 112, 112, 113, 113, 121, 121, 124, 124, 373, 373, 377, 377, 378, 378, 383, 383, 420, 420, 421, 421, 426, 426, 427, 427, 433, 433, 435, 435, 936, 936, 936, 936, 967, 967, 974, 974, 976, 976, 987, 987, 1003, 1003, 1012, 1012]}}, "density_of_states": {"bin_width_cm-1": 100, "percent_of_modes": [33, 17, 0, 11, 17, 0, 0, 0, 0, 19, 3]}, "mean_frequency_cm-1": 368, "mean_frequency_by_element_cm-1": {"Cs": 59, "Mn": 439, "O": 427}, "debye_temperature_of_the_mean_frequency_K": 705, "widest_gap_cm-1": 501, "branch_groups": [{"branches": 36, "range_cm-1": [0, 132], "kinetic_energy_percent": {"O": 51, "Cs": 33, "Mn": 15}}, {"branches": 8, "range_cm-1": [372, 385], "kinetic_energy_percent": {"O": 100}}, {"branches": 12, "range_cm-1": [417, 435], "kinetic_energy_percent": {"O": 79, "Mn": 21}}, {"branches": 4, "range_cm-1": [936, 937], "kinetic_energy_percent": {"O": 100}}, {"branches": 12, "range_cm-1": [965, 1021], "kinetic_energy_percent": {"O": 68, "Mn": 32}}], "zero_point_energy_meV_per_atom": 68.4, "vibrational_free_energy_meV_per_atom": {"50 K": 67, "100 K": 62, "200 K": 43, "298 K": 16, "600 K": -102, "1000 K": -313}, "vibrational_entropy_J_per_K_mol_atoms": {"50 K": 6.4, "100 K": 13.5, "200 K": 23.0, "298 K": 29.9, "600 K": 44.3, "1000 K": 56.2}, "isochoric_heat_capacity_J_per_K_mol_atoms": {"50 K": 8.4, "100 K": 11.9, "200 K": 15.9, "298 K": 18.5, "600 K": 22.4, "1000 K": 23.9}, "isochoric_specific_heat_at_298_K_J_per_g_K": 0.441, "mean_on_site_force_constant_N_per_m": {"Cs": 32, "Mn": 1142, "O": 284}, "rms_displacement_along_one_axis_at_298_K_Å": {"Cs": 0.17, "Mn": 0.167, "O": 0.215}, "rms_displacement_along_one_axis_at_0_K_Å": {"Cs": 0.051, "Mn": 0.053, "O": 0.082}, "rms_displacement_by_axis_at_298_K_Å": {"Cs": {"a": 0.162, "b": 0.183, "c": 0.165}, "Mn": {"a": 0.173, "b": 0.169, "c": 0.156}, "O": {"a": 0.221, "b": 0.21, "c": 0.213}}}, "ground_state": {"method": "r²SCAN", "program": "dft", "energy_above_hull_meV_per_atom": 0, "magnetic_order": "none"}, "notes_on_the_results": {"notes": ["The zone's boundary is listed only where a wave doubles the cell. The softest mode there has 48% of its kinetic energy on Cs, 30% on O and 22% on Mn, and moves the atoms mostly along b. O moves furthest."]}, "run_times": {"this_property": ["r²SCAN single point (24 atoms, 64 k-points): 37 s on 4 vCPUs (AMD EPYC).", "r²SCAN single point, 93 runs: from 16 s (24 atoms, 64 k-points) to 45 s (48 atoms, 32 k-points) on 16 vCPUs (AMD EPYC), summing to 50 min.", "r²SCAN DFPT permittivity and Born charges with their ground state (24 atoms, 36 k-points, further k-points of its own for the field's response): 27 s on 16 vCPUs (AMD EPYC).", "phonopy, phonon spectrum and thermal properties from given force constants (24 atoms): 7 s on 4 vCPUs (Intel Xeon).", "phonopy, phonon density of states from given force constants (24 atoms): 2 s on 4 vCPUs (Intel Xeon).", "phonopy, phonon dispersion from given force constants (24 atoms): 2 s on 4 vCPUs (Intel Xeon).", "Together these used 14 vCPU-hours."]}}